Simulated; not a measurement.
{"formula": "C17H12Cl2N2O2Pb", "space_group": "P-1", "property": "band gap", "method": {"name": "HSE06, without phonons or spin–orbit coupling, but for the values that name the coupling", "program": "dft", "known_error": "In our tests on 150 semiconductors to which it gave 1 to 4 eV, HSE06 missed the measured gap by 0.3 eV on average, and was up to about 1 eV too narrow in ionic ones."}, "notes": ["The change that spin–orbit coupling makes to the gap is from HSE06 made self-consistent with it.", "In our tests on five halides of Tl or Pb, HSE06's gap with the coupling was 0.4 to 1.0 eV narrower than the measured one.", "Coordinates of k are in the reciprocal axes of the conventional cell."], "values": {"band_gap_eV": 3.54, "gap_type": "indirect", "valence_top_at": "zone-boundary point k = (0.5, 0, −0.5)", "conduction_bottom_at": "zone-boundary point k = (0.5, 0, 0)", "least_direct_gap_eV": 3.57, "least_direct_gap_at": "zone-boundary point k = (0.5, 0, 0)", "band_gap_with_spin_orbit_eV": 3.49, "least_direct_gap_with_spin_orbit_eV": 3.53}, "structure": {"cell": {"a": 8.143, "b": 9.481, "c": 10.772, "alpha": 96.2, "beta": 90.82, "gamma": 93.34}, "sites": [["N", "2i", 0.0831, 0.2263, 0.3364], ["N", "2i", 0.2801, 0.1698, 0.5304], ["H", "2i", 0.0235, 0.63, 0.7643], ["H", "2i", 0.0605, 0.8701, 0.272], ["H", "2i", 0.1051, 0.0702, 0.9058], ["H", "2i", 0.1496, 0.8135, 0.9263], ["H", "2i", 0.1373, 0.4594, 0.0411], ["H", "2i", 0.1663, 0.8306, 0.4247], ["H", "2i", 0.2346, 0.6647, 0.1917], ["H", "2i", 0.259, 0.4285, 0.8305], ["H", "2i", 0.3441, 0.7874, 0.602], ["H", "2i", 0.4532, 0.8362, 0.1295], ["H", "2i", 0.4262, 0.2396, 0.684], ["H", "2i", 0.4764, 0.992, 0.7363], ["Pb", "2i", 0.2501, 0.4168, 0.4774], ["C", "2i", 0.0069, 0.7422, 0.7603], ["C", "2i", 0.0423, 0.9803, 0.2613], ["C", "2i", 0.0515, 0.9863, 0.8385], ["C", "2i", 0.0769, 0.8448, 0.8501], ["C", "2i", 0.1086, 0.0896, 0.3482], ["C", "2i", 0.2083, 0.0592, 0.4566], ["C", "2i", 0.2318, 0.5354, 1.015], ["C", "2i", 0.2274, 0.9199, 0.4817], ["C", "2i", 0.2862, 0.6506, 0.0993], ["C", "2i", 0.3004, 0.5172, 0.8977], ["C", "2i", 0.3246, 0.8948, 0.5824], ["C", "2i", 0.3722, 0.1454, 0.6287], ["C", "2i", 0.4085, 0.7462, 0.0653], ["C", "2i", 0.3989, 0.0093, 0.6574], ["C", "2i", 0.4233, 0.6124, 0.8604], ["C", "2i", 0.4766, 0.7273, 0.9475], ["C", "2i", 0.5127, 0.4158, 0.2697], ["O", "2i", 0.4344, 0.3155, 0.3157], ["O", "2i", 0.4573, 0.462, 0.6727], ["Cl", "2i", 0.0132, 0.6086, 0.3505], ["Cl", "2i", 0.3646, 0.1496, 0.0802]], "relaxed_in": "r²SCAN+rVV10", "starting_structure": "a measured one from the Crystallography Open Database"}, "ground_state": {"method": "r²SCAN+rVV10", "program": "dft", "energy_above_hull_meV_per_atom": 235, "band_gap_eV": 2.66, "band_gap_with_spin_orbit_eV": 2.63, "magnetic_order": "none"}, "notes_on_the_results": {"notes": ["At their nearest, the two edges' k-points lie 0.29 Å⁻¹ apart."]}, "run_times": {"this_property": ["HSE06 single point with band energies, 2 runs (72 atoms): 25 s (6 k-points, bands at 2 k-points) and 43 s (12 k-points, bands at 6 k-points) on 32 vCPUs (AMD EPYC).", "HSE06+SOC single point with band energies (72 atoms, 6 k-points, bands at 2 k-points): 2.8 min on 32 vCPUs (AMD EPYC).", "Together these used 2.1 vCPU-hours."]}}